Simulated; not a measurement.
{"series": "desorption of a group V dimer, as the reaction changes (crystal: Si; face: (001)-2×1; cover of the other sites: none; site: the two atoms of one dimer; strain: strained by −3.0% in its plane; top layers: one whole layer of the element that leaves)", "what_changes": "the reaction", "about": "These values are gathered from the members' own records, and the series may have further members that aren't given here. A pair of members is compared in the methods that have both. The methods disagree on it if two put it in opposite orders, each by more than any stated margin, and it's otherwise too close to tell if one is within that margin. Signs are counted likewise. A percentage is null where the mean size is within the margin. Agreement between methods doesn't show that they're right.", "quantities": [{"quantity": "the largest rise on the whole way from the reactants to the products, any desorption included, in eV", "methods_and_checks": ["Plane-wave PAW DFT on slabs in the DFT code, with no zero-point terms. A learned potential proposed the structures, r²SCAN+rVV10 converged them, and any other method is a single point on those. This sort of step hasn't been checked against measurements. Where 17 of our saddles' energies from the gas were set against experiments, mostly for small molecules on silicon and metals, r²SCAN+rVV10 was off by 0.38 eV on average (70% of their mean size), and too low in 16. On the same structures the error was 0.30 eV (55%) in rev-vdW-DF2, 0.28 eV (51%) in RPBE. RPBE has no dispersion term, so can put a state that dispersion binds, as it does a large adsorbed molecule, far too high. The methods' agreement is therefore also counted without it."], "members": [{"member": "2 As (top layer) → As₂(g) + a dimer vacancy, at the two atoms of one dimer (bare As and bare As)", "note": "No path was found."}, {"member": "2 Bi (top layer) → Bi₂(g) + a dimer vacancy, at the two atoms of one dimer (bare Bi and bare Bi)", "note": "No path was found."}, {"member": "2 P (top layer) → P₂(g) + a dimer vacancy, at the two atoms of one dimer (bare P and bare P)", "note": "No saddle was found. Its own record lists a doubt.", "r²SCAN+rVV10": 6.3, "HSE06-D3(BJ)": 6.66, "rev-vdW-DF2": 6.01, "RPBE": 5.34}, {"member": "2 Sb (top layer) → Sb₂(g) + a dimer vacancy, at the two atoms of one dimer (bare Sb and bare Sb)", "note": "Its own record lists a doubt.", "r²SCAN+rVV10": 3.66, "HSE06-D3(BJ)": 4.65, "rev-vdW-DF2": 3.07, "RPBE": 2.2}], "agreement": {"margin": 0.03, "all methods but RPBE": {"on_each_member's_sign": {"agree": 2, "disagree": 0}, "on_each_pair's_order": {"agree": 1, "disagree": 0}}, "all methods": {"on_each_member's_sign": {"agree": 2, "disagree": 0}, "on_each_pair's_order": {"agree": 1, "disagree": 0}}, "HSE06-D3(BJ) against r²SCAN+rVV10": {"on_each_member's_sign": {"agree": 2, "disagree": 0}, "on_each_pair's_order": {"agree": 1, "disagree": 0}, "mean_difference": 0.675, "mean_absolute_difference_as_percent_of_the_mean_size": 13.6, "mean_absolute_difference_in_changes_between_members_as_percent_of_their_mean_size": 23.9}, "rev-vdW-DF2 against r²SCAN+rVV10": {"on_each_member's_sign": {"agree": 2, "disagree": 0}, "on_each_pair's_order": {"agree": 1, "disagree": 0}, "mean_difference": -0.44, "mean_absolute_difference_as_percent_of_the_mean_size": 8.8, "mean_absolute_difference_in_changes_between_members_as_percent_of_their_mean_size": 11.4}, "RPBE against r²SCAN+rVV10": {"on_each_member's_sign": {"agree": 2, "disagree": 0}, "on_each_pair's_order": {"agree": 1, "disagree": 0}, "mean_difference": -1.21, "mean_absolute_difference_as_percent_of_the_mean_size": 24.3, "mean_absolute_difference_in_changes_between_members_as_percent_of_their_mean_size": 18.9}}}, {"quantity": "the reaction energy, in eV", "methods_and_checks": ["Plane-wave PAW DFT on slabs in the DFT code, with no zero-point terms. A learned potential proposed the structures, r²SCAN+rVV10 converged them, and any other method is a single point on those. This sort of step hasn't been checked against measurements. Where 17 of our saddles' energies from the gas were set against experiments, mostly for small molecules on silicon and metals, r²SCAN+rVV10 was off by 0.38 eV on average (70% of their mean size), and too low in 16. On the same structures the error was 0.30 eV (55%) in rev-vdW-DF2, 0.28 eV (51%) in RPBE. RPBE has no dispersion term, so can put a state that dispersion binds, as it does a large adsorbed molecule, far too high. The methods' agreement is therefore also counted without it."], "members": [{"member": "2 As (top layer) → As₂(g) + a dimer vacancy, at the two atoms of one dimer (bare As and bare As)", "note": "Its own record lists a doubt.", "r²SCAN+rVV10": 6.0, "HSE06-D3(BJ)": 6.56, "rev-vdW-DF2": 5.25, "RPBE": 4.37}, {"member": "2 Bi (top layer) → Bi₂(g) + a dimer vacancy, at the two atoms of one dimer (bare Bi and bare Bi)", "note": "Its own record lists a doubt.", "r²SCAN+rVV10": 2.36, "HSE06-D3(BJ)": 3.44, "rev-vdW-DF2": 1.79, "RPBE": 0.43}, {"member": "2 P (top layer) → P₂(g) + a dimer vacancy, at the two atoms of one dimer (bare P and bare P)", "note": "Its own record lists a doubt.", "r²SCAN+rVV10": 6.3, "HSE06-D3(BJ)": 6.66, "rev-vdW-DF2": 6.01, "RPBE": 5.34}, {"member": "2 Sb (top layer) → Sb₂(g) + a dimer vacancy, at the two atoms of one dimer (bare Sb and bare Sb)", "note": "Its own record lists a doubt.", "r²SCAN+rVV10": 3.66, "HSE06-D3(BJ)": 4.65, "rev-vdW-DF2": 3.07, "RPBE": 1.85}], "agreement": {"margin": 0.03, "all methods but RPBE": {"on_each_member's_sign": {"agree": 4, "disagree": 0}, "on_each_pair's_order": {"agree": 6, "disagree": 0}}, "all methods": {"on_each_member's_sign": {"agree": 4, "disagree": 0}, "on_each_pair's_order": {"agree": 6, "disagree": 0}}, "HSE06-D3(BJ) against r²SCAN+rVV10": {"on_each_member's_sign": {"agree": 4, "disagree": 0}, "on_each_pair's_order": {"agree": 6, "disagree": 0}, "mean_difference": 0.748, "mean_absolute_difference_as_percent_of_the_mean_size": 16.3, "mean_absolute_difference_in_changes_between_members_as_percent_of_their_mean_size": 18.3}, "rev-vdW-DF2 against r²SCAN+rVV10": {"on_each_member's_sign": {"agree": 4, "disagree": 0}, "on_each_pair's_order": {"agree": 6, "disagree": 0}, "mean_difference": -0.55, "mean_absolute_difference_as_percent_of_the_mean_size": 12.0, "mean_absolute_difference_in_changes_between_members_as_percent_of_their_mean_size": 9.9}, "RPBE against r²SCAN+rVV10": {"on_each_member's_sign": {"agree": 4, "disagree": 0}, "on_each_pair's_order": {"agree": 6, "disagree": 0}, "mean_difference": -1.58, "mean_absolute_difference_as_percent_of_the_mean_size": 34.6, "mean_absolute_difference_in_changes_between_members_as_percent_of_their_mean_size": 21.8}}}]}